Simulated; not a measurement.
{"formula": "BaAuAmSe3", "space_group": "Cmcm", "property": "band gap", "method": {"name": "HSE06, without phonons or spin–orbit coupling", "program": "our DFT code", "known_error": "We have no test on such magnets, and in our tests on four magnetic dioxides of actinides HSE06 missed the measured gap by 0.3 eV on average."}, "notes": ["The least direct gap is taken within one spin.", "With americium this gap may depend on the code: in our one test, of its diiodide, VASP's was 0.4 eV narrower than our DFT code's.", "HSE06's band edges were sought on its k-mesh, at points where the ground state's bands lie at or near their edges, and where its own levels pointed to a narrower gap. So a place that symmetry doesn't fix is usually taken from those bands, and is only rough.", "HSE06 with spin–orbit coupling isn't set up here for magnets.", "Spin–orbit coupling, which is left out, splits a partly filled f shell, and may change this gap markedly.", "Coordinates of k are in the reciprocal axes of the conventional cell.", "The remaining notes are on the crystal's structure and ground state.", "Nearly all the compounds of Am from which the hull is built are copies of like elements' compounds, so a missing competing phase is likelier than usual.", "A partly filled 5f shell has several states in r²SCAN, and a calculation can end in one that is up to 0.1 eV per atom above the lowest, with another gap and another ranking of the magnetic orders. In our tests against measurement, r²SCAN bound trivalent americium too weakly, by about 0.8 eV for each Am atom, and tetravalent by 0.4. So it can make americium divalent where it really isn't.", "The ground state's moments on americium are the spins alone, without the orbital moments that spin–orbit coupling brings. In trivalent americium, the usual kind, the orbital moment cancels the spin, so americium may really have no moment.", "r²SCAN puts the filled 5f levels of americium too high and the empty ones too low, which can close a gap, and then makes its magnetic order unreliable.", "r²SCAN+rVV10 can give a metal moments that are too large, or that the real one lacks, and can choose the wrong order."], "structure": {"cell": {"a": 4.25, "b": 14.242, "c": 10.71}, "sites": [["Ba", "4c", 0, 0.2494, 0.25], ["Au", "4c", 0, 0.5353, 0.25], ["Am", "4a", 0, 0, 0], ["Se", "4c", 0, 0.9214, 0.25], ["Se", "8f", 0, 0.3588, 0.5532]], "relaxed_in": "r²SCAN+rVV10", "starting_structure": "a guess, made by putting other elements into another crystal's structure, with its cell estimated from like compounds, by learned potentials and a fit to DFT's volumes"}, "values": {"band_gap_eV": 0.53, "gap_type": "indirect", "valence_top_at": "Γ", "conduction_bottom_at": "near k = (0.44, 0, 0)", "least_direct_gap_eV": 0.91, "least_direct_gap_at": "near k = (0.15, 0.09, 0)", "band_gap_with_spin_orbit_eV": null}, "ground_state": {"method": "r²SCAN+rVV10", "program": "our DFT code", "energy_above_hull_meV_per_atom": 0, "band_gap_eV": 0.0, "band_gap_with_spin_orbit_eV": 0.0, "magnetic_order": "ferromagnetic"}, "notes_on_the_results": {"notes": ["Both edges belong to the majority spin.", "The structure was relaxed as a metal's, since r²SCAN+rVV10 leaves it no gap."]}, "run_times": {"this_property": ["Our DFT code, HSE06 single point with band energies, 4 runs (12 atoms, 81 k-points, spin-polarised): from 21 min (bands at 13 k-points) to 53 min (bands at 14 k-points) on 16 vCPUs, summing to 2.3 h.", "Our DFT code, HSE06 single point with band energies (12 atoms, 81 k-points, bands at 12 k-points, spin-polarised): 17 min on 32 vCPUs (Intel Xeon).", "Our DFT code, PBEsol+U single point, 2 runs (12 atoms, 10 k-points, spin-polarised): 41 s to 4.2 min each on 4 vCPUs (Intel Xeon).", "Our DFT code, PBEsol+U search for the lowest filling of the orbitals (12 atoms, 10 k-points, spin-polarised, light settings): 6.5 min on 4 vCPUs (Intel Xeon).", "Together these used 47 vCPU-hours."]}}